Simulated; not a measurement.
{"material": "amorphous Al₀.₅Hf₀.₅O₁.₂₇N₀.₃₂ on Si", "family": "amorphous insulators on silicon, germanium and other cubic channels", "design": {"channel": "Si", "host": "Hf", "guest": "Al", "share": 0.5, "nitrogen": 0.2}, "what": "one periodic stack of amorphous Al₀.₅Hf₀.₅O₁.₂₇N₀.₃₂ and Si(001), with two interfaces", "formula": "Al24Hf24N18O73Si88", "method": "A stack is periodic, with two abrupt interfaces on Si(001), and has no native oxide, interlayer, hydrogen or fixed charge. The insulator has just enough extra anions to take the electrons of the faces' cut bonds. The insulator was melted and quenched between the faces by the learned potential PET-MAD, with every mass set to 25 u, under restraints that keep the channel whole, its back bonds free of anions, the anions apart and the film unpolarised. Then r²SCAN relaxed it for up to about eight steps at one k-point, with the channel's inner planes held, and lined up the two sides by the potentials at their atoms. The insulator's edges are medians over 6 cells of the glass alone, which PET-MAD quenched and r²SCAN relaxed. They are from PBE0 with 1/ε∞ of exact exchange, in one snapshot of PET-MAD's zero-point and 300 K vibrations. The channel's edges are HSE06's at r²SCAN's lattice, with the valence edge raised as spin–orbit coupling raises r²SCAN's. The code is our DFT code, but for the channel's lattice and spin–orbit shift and the glass's ε∞, which are VASP's.", "check_against_measurements": {"summary": "This method failed its check, against internal photoemission from one group on 12 channels and photoemission from seven groups on silicon. Between channels, a change in the insulator's conduction edge over the channel's valence edge was 0.68 eV off (root mean square), where 0.5 was allowed and predicting no change gives 0.70. A change of insulator was 0.69 eV off for electrons, against 0.64, and 0.87 for holes, against 0.92. Without silica, both were about twice as far off as predicting no change. Against internal photoemission, the conduction edges of insulators other than silica lay 0.5 eV too low on silicon, on average, and 0.5 eV too high on germanium. Barriers for holes were 0.7 eV too high on average, and Al₂O₃'s and HfO₂'s on silicon 0.9 to 2.3 eV too high. Nine of the alloy channels weren't compared, SiGe among them. The channel's gap, which the barrier for electrons subtracts, is unchecked, as are the density, the permittivity and the bonds.", "properties": {}}, "caveats": ["The potential feels no long-range field, and it sets where the ions near the interface end up, and so the interface's dipole. Melting eight pairs again in r²SCAN moved their mean barriers by up to 0.7 eV, and the standard errors leave that out.", "A stack has a gap if r²SCAN gives it over 0.3 eV at its one k-point. The others are averaged in, and the mean is unsound if they are the majority.", "By our own rule, a cell is partly crystallised if its cations' strongest Bragg peak is over half a perfect crystal's. Glassy ones have 0.15 to 0.4 of it, and some lie between.", "The hybrid's gaps of these glasses can miss those of real films by about 2 eV either way. Silica's is 9.9 eV against a measured 8.9 (Afanas'ev and Stesmans, 2000)."], "against_photoemission": "This very pair wasn't compared. In the check's Al₂Hf₂O₇ on Si, the insulator's conduction edge over the channel's valence edge is 0.76 eV below one group's measured value, and the barrier for holes is 1.77 eV above one group's measured value. Nitrogen moves the valence edge, and this design may miss by another amount.", "this_stack": {"electron_barrier_ev": 0.772, "hole_barrier_ev": 3.623, "r2scan_gap_at_one_k_point_ev": 0.934}, "mean_of_all_stacks": {"electron_barrier_ev": 1.134, "hole_barrier_ev": 3.261, "percent_with_a_gap": 80.0}, "partly_crystallised": false, "strongest_bragg_peak_of_the_cations": 0.378, "mean_atom_of_the_channel_faces": {"bonds_to_insulator_anions": 2.0, "bonds_to_insulator_cations": 0.188, "bonds_along_the_face": 0.0, "share_with_under_four_bonds": 0.0}, "largest_force_left_ev_angstrom": 0.066, "quench_ps": 14.1, "structure_from_learned_potential": {"lattice_angstrom": [[10.88, 0.0, 0.0], [0.0, 10.88, 0.0], [0.0, 0.0, 30.221]], "sites_fractional": [["Si", 0.0141, 0.044, 0.4571], ["Si", 0.2429, 0.2273, 0.4469], ["Si", 0.0116, 0.5207, 0.4469], ["Si", 0.2245, 0.7256, 0.4496], ["Si", 0.5373, 0.9912, 0.4615], ["Si", 0.7196, 0.2282, 0.4619], ["Si", 0.5165, 0.53, 0.4575], ["Si", 0.7375, 0.7221, 0.4466], ["Si", 0.1222, 0.3686, 0.4053], ["Si", 0.3855, 0.1048, 0.4101], ["Si", 0.1146, 0.8818, 0.4116], ["Si", 0.377, 0.627, 0.4069], ["Si", 0.6157, 0.3723, 0.4135], ["Si", 0.8679, 0.1369, 0.4099], ["Si", 0.6296, 0.8702, 0.4053], ["Si", 0.8762, 0.6221, 0.4004], ["Si", 0.9953, 0.2497, 0.3604], ["Si", 0.2494, 0.9955, 0.3631], ["Si", 0.0009, 0.7558, 0.3605], ["Si", 0.2506, 0.4979, 0.3616], ["Si", 0.4982, 0.2455, 0.364], ["Si", 0.7534, 0.0018, 0.3621], ["Si", 0.4988, 0.7516, 0.3604], ["Si", 0.7434, 0.4911, 0.362], ["Si", 0.125, 0.125, 0.315], ["Si", 0.375, 0.375, 0.315], ["Si", 0.125, 0.625, 0.315], ["Si", 0.375, 0.875, 0.315], ["Si", 0.625, 0.125, 0.315], ["Si", 0.875, 0.375, 0.315], ["Si", 0.625, 0.625, 0.315], ["Si", 0.875, 0.875, 0.315], ["Si", 0.0, 0.0, 0.27], ["Si", 0.25, 0.25, 0.27], ["Si", 0.0, 0.5, 0.27], ["Si", 0.25, 0.75, 0.27], ["Si", 0.5, 0.0, 0.27], ["Si", 0.75, 0.25, 0.27], ["Si", 0.5, 0.5, 0.27], ["Si", 0.75, 0.75, 0.27], ["Si", 0.125, 0.375, 0.225], ["Si", 0.375, 0.125, 0.225], ["Si", 0.125, 0.875, 0.225], ["Si", 0.375, 0.625, 0.225], ["Si", 0.625, 0.375, 0.225], ["Si", 0.875, 0.125, 0.225], ["Si", 0.625, 0.875, 0.225], ["Si", 0.875, 0.625, 0.225], ["Si", 0.0, 0.25, 0.18], ["Si", 0.25, 0.0, 0.18], ["Si", 0.0, 0.75, 0.18], ["Si", 0.25, 0.5, 0.18], ["Si", 0.5, 0.25, 0.18], ["Si", 0.75, 0.0, 0.18], ["Si", 0.5, 0.75, 0.18], ["Si", 0.75, 0.5, 0.18], ["Si", 0.125, 0.125, 0.135], ["Si", 0.375, 0.375, 0.135], ["Si", 0.125, 0.625, 0.135], ["Si", 0.375, 0.875, 0.135], ["Si", 0.625, 0.125, 0.135], ["Si", 0.875, 0.375, 0.135], ["Si", 0.625, 0.625, 0.135], ["Si", 0.875, 0.875, 0.135], ["Si", 0.0004, 0.9994, 0.0897], ["Si", 0.2534, 0.2499, 0.0876], ["Si", 0.9943, 0.505, 0.0909], ["Si", 0.2523, 0.7459, 0.0918], ["Si", 0.5078, 0.9957, 0.0896], ["Si", 0.7521, 0.2493, 0.0896], ["Si", 0.5, 0.4979, 0.0883], ["Si", 0.751, 0.7484, 0.0859], ["Si", 0.119, 0.3841, 0.0469], ["Si", 0.3957, 0.1288, 0.0449], ["Si", 0.1302, 0.8718, 0.0481], ["Si", 0.3661, 0.6186, 0.0444], ["Si", 0.6332, 0.3778, 0.0438], ["Si", 0.8756, 0.1219, 0.0434], ["Si", 0.6227, 0.8696, 0.0387], ["Si", 0.877, 0.6209, 0.0398], ["Si", 0.9722, 0.2844, 0.0046], ["Si", 0.2769, 0.9845, 0.008], ["Si", 0.0304, 0.7305, 0.9998], ["Si", 0.2192, 0.5123, 0.9947], ["Si", 0.5427, 0.2347, 0.996], ["Si", 0.7362, 0.0166, 0.9963], ["Si", 0.4658, 0.7591, 0.9974], ["Si", 0.7565, 0.4871, 0.9912], ["O", 0.562, 0.2944, 0.7291], ["Hf", 0.6538, 0.7499, 0.5327], ["O", 0.016, 0.8974, 0.8357], ["O", 0.81, 0.0806, 0.586], ["O", 0.7181, 0.9817, 0.6526], ["O", 0.4341, 0.422, 0.7979], ["Hf", 0.052, 0.5584, 0.7908], ["Al", 0.3316, 0.0977, 0.6071], ["O", 0.0861, 0.7064, 0.5631], ["Al", 0.6595, 0.375, 0.6847], ["N", 0.5686, 0.7265, 0.6588], ["N", 0.1307, 0.8328, 0.6827], ["O", 0.447, 0.4932, 0.5053], ["O", 0.2108, 0.9453, 0.5738], ["O", 0.6682, 0.5383, 0.8532], ["O", 0.937, 0.4857, 0.8959], ["O", 0.86, 0.5712, 0.8037], ["N", 0.016, 0.4613, 0.7271], ["O", 0.1214, 0.792, 0.8992], ["O", 0.3348, 0.7395, 0.8676], ["O", 0.9221, 0.4896, 0.4888], ["O", 0.8895, 0.9339, 0.7297], ["O", 0.4304, 0.4984, 0.8858], ["Al", 0.7516, 0.1537, 0.635], ["O", 0.976, 0.895, 0.6172], ["O", 0.2732, 0.7498, 0.504], ["Hf", 0.4059, 0.0989, 0.8482], ["N", 0.4168, 0.9246, 0.8124], ["Hf", 0.3159, 0.5517, 0.8313], ["Hf", 0.0712, 0.4012, 0.5891], ["O", 0.3179, 0.3136, 0.4804], ["O", 0.7876, 0.7947, 0.4917], ["O", 0.5086, 0.1487, 0.7913], ["O", 0.559, 0.0949, 0.8812], ["O", 0.1071, 0.1825, 0.7165], ["O", 0.6009, 0.747, 0.8739], ["O", 0.4518, 0.6994, 0.5664], ["Al", 0.4856, 0.3257, 0.6291], ["O", 0.0442, 0.2585, 0.9573], ["N", 0.3482, 0.8642, 0.9812], ["Hf", 0.8875, 0.9852, 0.802], ["Al", 0.3295, 0.3526, 0.5356], ["N", 0.4605, 0.6745, 0.9493], ["Al", 0.8712, 0.1603, 0.539], ["O", 0.8164, 0.014, 0.8631], ["O", 0.725, 0.5308, 0.6673], ["O", 0.138, 0.3326, 0.6462], ["Al", 0.1294, 0.9282, 0.6317], ["O", 0.3792, 0.2121, 0.6458], ["Al", 0.9639, 0.3345, 0.9147], ["O", 0.4726, 0.6435, 0.8062], ["O", 0.3348, 0.238, 0.8908], ["Al", 0.0342, 0.6294, 0.9009], ["O", 0.892, 0.696, 0.6749], ["Hf", 0.5031, 0.6051, 0.7024], ["N", 0.1224, 0.6154, 0.4672], ["Al", 0.4942, 0.5408, 0.5583], ["N", 0.6436, 0.2732, 0.6366], ["Hf", 0.7176, 0.1184, 0.908], ["N", 0.7699, 0.7699, 0.5908], ["Al", 0.1669, 0.6234, 0.5245], ["O", 0.2528, 0.1942, 0.8033], ["O", 0.8467, 0.1572, 0.6841], ["O", 0.8948, 0.7176, 0.884], ["Hf", 0.9417, 0.2603, 0.7362], ["O", 0.5998, 0.9992, 0.7229], ["O", 0.4111, 0.867, 0.7157], ["O", 0.4284, 0.407, 0.5822], ["O", 0.6296, 0.1081, 0.4725], ["N", 0.7727, 0.2761, 0.5134], ["Al", 0.6868, 0.6418, 0.6231], ["O", 0.2834, 0.346, 0.7097], ["Hf", 0.7936, 0.461, 0.5329], ["Al", 0.9758, 0.8074, 0.707], ["O", 0.9565, 0.8123, 0.9646], ["N", 0.1316, 0.6314, 0.9663], ["O", 0.2123, 0.6887, 0.7906], ["Hf", 0.8396, 0.5613, 0.7211], ["Hf", 0.1679, 0.4841, 0.6884], ["O", 0.6758, 0.3501, 0.8079], ["Al", 0.7654, 0.0305, 0.7122], ["O", 0.8681, 0.3797, 0.9788], ["O", 0.5005, 0.3163, 0.954], ["Hf", 0.2852, 0.7419, 0.9354], ["N", 0.6367, 0.6238, 0.4758], ["Al", 0.1764, 0.0928, 0.7607], ["O", 0.3348, 0.1016, 0.7335], ["Al", 0.6471, 0.2257, 0.7723], ["Hf", 0.9629, 0.6735, 0.607], ["Hf", 0.2471, 0.7898, 0.7305], ["O", 0.0098, 0.2314, 0.5628], ["O", 0.9913, 0.6974, 0.7507], ["O", 0.7806, 0.1319, 0.7654], ["Hf", 0.2012, 0.861, 0.8371], ["O", 0.1005, 0.5609, 0.6346], ["O", 0.0822, 0.281, 0.8762], ["Al", 0.2256, 0.2121, 0.6746], ["O", 0.0254, 0.1393, 0.7901], ["Al", 0.4568, 0.9968, 0.7564], ["O", 0.7895, 0.9739, 0.9459], ["O", 0.6873, 0.5378, 0.9469], ["O", 0.181, 0.9314, 0.772], ["Al", 0.3856, 0.3707, 0.9206], ["N", 0.1452, 0.1246, 0.4742], ["O", 0.9512, 0.0413, 0.509], ["O", 0.1938, 0.4264, 0.7995], ["Al", 0.4747, 0.7835, 0.838], ["O", 0.2681, 0.4262, 0.9545], ["N", 0.6504, 0.1356, 0.9749], ["Hf", 0.3863, 0.2815, 0.7573], ["O", 0.0258, 0.0514, 0.9135], ["N", 0.6552, 0.5643, 0.568], ["O", 0.2508, 0.0128, 0.8737], ["Al", 0.1097, 0.2834, 0.819], ["Al", 0.8213, 0.9236, 0.6072], ["O", 0.2019, 0.4699, 0.5468], ["O", 0.3115, 0.6139, 0.7086], ["O", 0.1965, 0.0738, 0.6422], ["Al", 0.5786, 0.5016, 0.8017], ["Hf", 0.1731, 0.15, 0.9161], ["O", 0.8194, 0.275, 0.8919], ["O", 0.2243, 0.0805, 0.9719], ["Hf", 0.7625, 0.7085, 0.8409], ["O", 0.501, 0.4519, 0.6692], ["N", 0.9119, 0.4964, 0.5836], ["N", 0.2864, 0.1972, 0.5598], ["Hf", 0.8178, 0.4147, 0.8444], ["O", 0.6394, 0.5666, 0.7497], ["O", 0.9597, 0.3585, 0.8036], ["O", 0.4331, 0.9628, 0.6113], ["Hf", 0.3745, 0.8528, 0.5484], ["Hf", 0.9432, 0.9006, 0.9065], ["O", 0.1311, 0.5777, 0.8574], ["O", 0.792, 0.3731, 0.7229], ["Hf", 0.1406, 0.104, 0.5411], ["Al", 0.5666, 0.5976, 0.9104], ["O", 0.7677, 0.8433, 0.7999], ["Hf", 0.5355, 0.9052, 0.6645], ["N", 0.516, 0.9037, 0.5103]]}, "structure_after_r2scan": {"lattice_angstrom": [[10.88, 0.0, 0.0], [0.0, 10.88, 0.0], [0.0, 0.0, 30.221]], "sites_fractional": [["Si", 0.0151, 0.047, 0.4557], ["Si", 0.2454, 0.2281, 0.446], ["Si", 0.0156, 0.519, 0.4443], ["Si", 0.2242, 0.7278, 0.4477], ["Si", 0.5383, 0.9918, 0.4593], ["Si", 0.7195, 0.229, 0.4592], ["Si", 0.5199, 0.5294, 0.4569], ["Si", 0.7422, 0.7193, 0.4455], ["Si", 0.1253, 0.367, 0.4045], ["Si", 0.3868, 0.105, 0.4096], ["Si", 0.1143, 0.8841, 0.411], ["Si", 0.38, 0.6292, 0.4069], ["Si", 0.6155, 0.373, 0.4123], ["Si", 0.8685, 0.1376, 0.4087], ["Si", 0.6314, 0.867, 0.405], ["Si", 0.8802, 0.6216, 0.399], ["Si", 0.9965, 0.2505, 0.3596], ["Si", 0.2497, 0.9969, 0.3625], ["Si", 0.0025, 0.7573, 0.3596], ["Si", 0.2522, 0.4989, 0.3614], ["Si", 0.4985, 0.2454, 0.363], ["Si", 0.7537, 0.0007, 0.3616], ["Si", 0.4997, 0.7518, 0.3596], ["Si", 0.7436, 0.4923, 0.3613], ["Si", 0.125, 0.125, 0.315], ["Si", 0.375, 0.375, 0.315], ["Si", 0.125, 0.625, 0.315], ["Si", 0.375, 0.875, 0.315], ["Si", 0.625, 0.125, 0.315], ["Si", 0.875, 0.375, 0.315], ["Si", 0.625, 0.625, 0.315], ["Si", 0.875, 0.875, 0.315], ["Si", 0.0, 0.0, 0.27], ["Si", 0.25, 0.25, 0.27], ["Si", 0.0, 0.5, 0.27], ["Si", 0.25, 0.75, 0.27], ["Si", 0.5, 0.0, 0.27], ["Si", 0.75, 0.25, 0.27], ["Si", 0.5, 0.5, 0.27], ["Si", 0.75, 0.75, 0.27], ["Si", 0.125, 0.375, 0.225], ["Si", 0.375, 0.125, 0.225], ["Si", 0.125, 0.875, 0.225], ["Si", 0.375, 0.625, 0.225], ["Si", 0.625, 0.375, 0.225], ["Si", 0.875, 0.125, 0.225], ["Si", 0.625, 0.875, 0.225], ["Si", 0.875, 0.625, 0.225], ["Si", 0.0, 0.25, 0.18], ["Si", 0.25, 0.0, 0.18], ["Si", 0.0, 0.75, 0.18], ["Si", 0.25, 0.5, 0.18], ["Si", 0.5, 0.25, 0.18], ["Si", 0.75, 0.0, 0.18], ["Si", 0.5, 0.75, 0.18], ["Si", 0.75, 0.5, 0.18], ["Si", 0.125, 0.125, 0.135], ["Si", 0.375, 0.375, 0.135], ["Si", 0.125, 0.625, 0.135], ["Si", 0.375, 0.875, 0.135], ["Si", 0.625, 0.125, 0.135], ["Si", 0.875, 0.375, 0.135], ["Si", 0.625, 0.625, 0.135], ["Si", 0.875, 0.875, 0.135], ["Si", 0.9999, 0.9997, 0.0894], ["Si", 0.2534, 0.25, 0.0876], ["Si", 0.9939, 0.505, 0.0905], ["Si", 0.2508, 0.747, 0.0911], ["Si", 0.5063, 0.9975, 0.089], ["Si", 0.7507, 0.251, 0.0893], ["Si", 0.4982, 0.4993, 0.0879], ["Si", 0.7503, 0.7495, 0.0858], ["Si", 0.1196, 0.3845, 0.0461], ["Si", 0.394, 0.1306, 0.0437], ["Si", 0.1293, 0.8739, 0.0466], ["Si", 0.3644, 0.6197, 0.0429], ["Si", 0.6308, 0.3792, 0.0429], ["Si", 0.874, 0.1231, 0.043], ["Si", 0.6224, 0.8716, 0.0379], ["Si", 0.8758, 0.6224, 0.0392], ["Si", 0.971, 0.285, 0.0041], ["Si", 0.2755, 0.9868, 0.0065], ["Si", 0.0281, 0.7323, 0.999], ["Si", 0.2149, 0.5141, 0.9931], ["Si", 0.5396, 0.2377, 0.995], ["Si", 0.7336, 0.0212, 0.9959], ["Si", 0.4641, 0.7612, 0.9963], ["Si", 0.7558, 0.4884, 0.9905], ["O", 0.56, 0.2983, 0.7275], ["Hf", 0.6519, 0.7534, 0.5315], ["O", 0.0127, 0.8996, 0.833], ["O", 0.8059, 0.0873, 0.5846], ["O", 0.7142, 0.9867, 0.6511], ["O", 0.4303, 0.4275, 0.795], ["Hf", 0.0488, 0.5642, 0.7896], ["Al", 0.3267, 0.1007, 0.6054], ["O", 0.0866, 0.715, 0.5617], ["Al", 0.6574, 0.3813, 0.6831], ["N", 0.5667, 0.7309, 0.6586], ["N", 0.127, 0.836, 0.6807], ["O", 0.4492, 0.4951, 0.5046], ["O", 0.2111, 0.9527, 0.5729], ["O", 0.6647, 0.5409, 0.8517], ["O", 0.9334, 0.4895, 0.8945], ["O", 0.8584, 0.5753, 0.8036], ["N", 0.0137, 0.4656, 0.7252], ["O", 0.1195, 0.7961, 0.8977], ["O", 0.3316, 0.7428, 0.8658], ["O", 0.9236, 0.4858, 0.4854], ["O", 0.885, 0.9375, 0.7283], ["O", 0.4271, 0.5009, 0.8836], ["Al", 0.7462, 0.1585, 0.634], ["O", 0.9727, 0.904, 0.6149], ["O", 0.271, 0.7558, 0.5018], ["Hf", 0.4028, 0.1043, 0.8467], ["N", 0.4132, 0.9279, 0.8103], ["Hf", 0.3122, 0.556, 0.8301], ["Hf", 0.0656, 0.4081, 0.5862], ["O", 0.3172, 0.3175, 0.4794], ["O", 0.7876, 0.7944, 0.4907], ["O", 0.5043, 0.1536, 0.7896], ["O", 0.5558, 0.1006, 0.8794], ["O", 0.1042, 0.1884, 0.7147], ["O", 0.5969, 0.7487, 0.8723], ["O", 0.4494, 0.7044, 0.5646], ["Al", 0.4811, 0.3313, 0.6284], ["O", 0.04, 0.2568, 0.9562], ["N", 0.3482, 0.8674, 0.9793], ["Hf", 0.8825, 0.9883, 0.8015], ["Al", 0.3266, 0.3584, 0.5345], ["N", 0.4577, 0.6785, 0.9472], ["Al", 0.8674, 0.1667, 0.5374], ["O", 0.8113, 0.0157, 0.8621], ["O", 0.7264, 0.5342, 0.6648], ["O", 0.1333, 0.3383, 0.6437], ["Al", 0.1252, 0.9336, 0.6302], ["O", 0.3741, 0.2167, 0.6438], ["Al", 0.9575, 0.339, 0.9153], ["O", 0.4684, 0.6481, 0.8036], ["O", 0.3308, 0.244, 0.8882], ["Al", 0.0311, 0.6333, 0.9003], ["O", 0.8878, 0.7024, 0.6721], ["Hf", 0.4973, 0.6115, 0.7024], ["N", 0.1233, 0.617, 0.4649], ["Al", 0.4919, 0.545, 0.5579], ["N", 0.6388, 0.2787, 0.6352], ["Hf", 0.713, 0.122, 0.9075], ["N", 0.7654, 0.7768, 0.5892], ["Al", 0.1635, 0.6295, 0.5227], ["O", 0.2488, 0.2, 0.8013], ["O", 0.8423, 0.1619, 0.6831], ["O", 0.8924, 0.7227, 0.8824], ["Hf", 0.939, 0.2656, 0.7349], ["O", 0.5966, 0.0032, 0.7216], ["O", 0.4072, 0.871, 0.7139], ["O", 0.4226, 0.413, 0.5818], ["O", 0.6307, 0.1085, 0.4707], ["N", 0.7702, 0.2816, 0.5106], ["Al", 0.6839, 0.6472, 0.622], ["O", 0.2804, 0.3515, 0.7073], ["Hf", 0.7869, 0.4684, 0.5273], ["Al", 0.9709, 0.8119, 0.705], ["O", 0.954, 0.8133, 0.9632], ["N", 0.1269, 0.6328, 0.965], ["O", 0.2078, 0.6923, 0.7882], ["Hf", 0.8377, 0.5665, 0.7191], ["Hf", 0.1631, 0.4888, 0.6856], ["O", 0.6726, 0.355, 0.8061], ["Al", 0.762, 0.0352, 0.7114], ["O", 0.8682, 0.3811, 0.9765], ["O", 0.4955, 0.3184, 0.9527], ["Hf", 0.2827, 0.7448, 0.9347], ["N", 0.6473, 0.6154, 0.4754], ["Al", 0.1731, 0.0982, 0.7593], ["O", 0.3323, 0.1055, 0.7319], ["Al", 0.643, 0.23, 0.7713], ["Hf", 0.9589, 0.6793, 0.6039], ["Hf", 0.2428, 0.796, 0.729], ["O", 0.0049, 0.239, 0.561], ["O", 0.9835, 0.6996, 0.7481], ["O", 0.7759, 0.1362, 0.7643], ["Hf", 0.198, 0.8665, 0.8362], ["O", 0.0924, 0.5637, 0.6319], ["O", 0.0758, 0.2864, 0.8754], ["Al", 0.2204, 0.2187, 0.6723], ["O", 0.0217, 0.1431, 0.7881], ["Al", 0.4536, 0.0013, 0.755], ["O", 0.7894, 0.9801, 0.9454], ["O", 0.686, 0.5384, 0.9458], ["O", 0.1785, 0.9369, 0.7702], ["Al", 0.3818, 0.3743, 0.9193], ["N", 0.146, 0.1265, 0.4731], ["O", 0.9496, 0.0477, 0.5075], ["O", 0.189, 0.4307, 0.7985], ["Al", 0.4713, 0.7873, 0.8364], ["O", 0.2618, 0.4292, 0.9519], ["N", 0.6471, 0.1383, 0.9736], ["Hf", 0.3835, 0.286, 0.7547], ["O", 0.0281, 0.0513, 0.9088], ["N", 0.6523, 0.5708, 0.567], ["O", 0.2494, 0.0169, 0.8717], ["Al", 0.1055, 0.2882, 0.8185], ["Al", 0.8177, 0.9303, 0.6056], ["O", 0.1978, 0.4759, 0.545], ["O", 0.3052, 0.6198, 0.7057], ["O", 0.1919, 0.079, 0.6408], ["Al", 0.5756, 0.5053, 0.8001], ["Hf", 0.17, 0.1552, 0.9151], ["O", 0.8146, 0.2779, 0.8906], ["O", 0.2219, 0.0809, 0.9696], ["Hf", 0.7596, 0.7117, 0.8398], ["O", 0.4988, 0.4596, 0.6685], ["N", 0.9089, 0.5074, 0.578], ["N", 0.2813, 0.2028, 0.5583], ["Hf", 0.8147, 0.4171, 0.8435], ["O", 0.6372, 0.5696, 0.748], ["O", 0.9549, 0.3607, 0.8018], ["O", 0.4318, 0.9675, 0.6099], ["Hf", 0.3726, 0.8567, 0.5464], ["Hf", 0.939, 0.9037, 0.9062], ["O", 0.1266, 0.5833, 0.8557], ["O", 0.7905, 0.3785, 0.7208], ["Hf", 0.1355, 0.1091, 0.5403], ["Al", 0.5647, 0.6002, 0.9097], ["O", 0.7636, 0.8451, 0.7985], ["Hf", 0.5328, 0.9096, 0.6633], ["N", 0.5146, 0.9038, 0.508]]}, "definitions": "The barrier for holes is the channel's valence edge less the insulator's, and that for electrons is the insulator's conduction edge less the channel's. By our own rule, the glass's valence edge passes over one filled level for every 20 anions, which in oxides usually puts it 0.2 to 0.7 eV under the highest, and with nitrogen can put it further. Its conduction edge passes over up to as many empty levels that are spread over fewer than ten atoms.", "run_times": ["r²SCAN and HSE06 on the channel's crystal in our DFT code (8 atoms): 26 s on 16 vCPUs (Intel Xeon).", "melt, quench and vibrations of the glass with PET-MAD, 6 runs (114 atoms): 3,104 to 4,281 s each on 4 vCPUs (AMD EPYC).", "r²SCAN relaxation of the glass in our DFT code, 6 runs (114 atoms): 205 to 747 s each on 16 vCPUs (Intel Xeon).", "levels of the glass in our DFT code, once with HSE06 and twice with dielectric-dependent PBE0, 6 runs (114 atoms): 409 to 640 s each on 16 vCPUs (AMD EPYC).", "melt and quench of the insulator on the channel with PET-MAD, 10 runs (227 atoms): 596 to 2,962 s each on 16 vCPUs (AMD EPYC, Intel Xeon).", "r²SCAN relaxation of the stack in our DFT code, 10 runs (227 atoms): 126 to 429 s each on 16 vCPUs (AMD EPYC, Intel Xeon)."]}